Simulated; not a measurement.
{"formula": "La8Pd5Au", "space_group": "I-4", "property": "electric field gradients and quadrupole couplings", "method": {"name": "r²SCAN", "program": "our DFT code", "known_error": "These runs use's own PAW data, which differ from the ground state's."}, "notes": ["The gradients are for atoms at rest. Vzz is the tensor's principal value of largest size. A coupling is the size of eQVzz/h, for the isotope's tabulated quadrupole moment Q (Stone, IAEA, INDC(NDS)-0833, 2021). A site's number counts its element's sites in the structure's order.", "Spin–orbit coupling is left out, which can move the gradients at and beside Au. In our tests it moved some heavy elements' by next to nothing, and Bi's in Bi₂Se₃ by over half."], "caution": "Some of these results are doubtful; see the notes after them.", "values": {"sites": {"La1": {"Vzz_1e21_V_per_m2": -3.75, "asymmetry": 0.39, "isotope": "139La", "quadrupole_coupling_size_MHz": 18.7, "highest_NQR_line_MHz": 3.94}, "La2": {"Vzz_1e21_V_per_m2": -3.88, "asymmetry": 0.17, "isotope": "139La", "quadrupole_coupling_size_MHz": 19.3, "highest_NQR_line_MHz": 4.13}, "Pd1": {"Vzz_1e21_V_per_m2": -17.3, "asymmetry": 0.0, "isotope": "105Pd", "quadrupole_coupling_size_MHz": 276, "highest_NQR_line_MHz": 82.8}, "Pd2": {"Vzz_1e21_V_per_m2": -15.5, "asymmetry": 0.17, "isotope": "105Pd", "quadrupole_coupling_size_MHz": 247, "highest_NQR_line_MHz": 73.6}, "Au": {"Vzz_1e21_V_per_m2": -21.8, "asymmetry": 0.0, "Vzz_axis": "along c", "isotope": "197Au", "quadrupole_coupling_size_MHz": 288, "highest_NQR_line_MHz": 144}}}, "structure": {"cell": {"a": 9.271, "c": 9.137}, "sites": [["La", "8g", 0.0568, 0.3028, 0.9318], ["La", "8g", 0.0574, 0.1858, 0.3224], ["Pd", "2a", 0, 0, 0], ["Pd", "8g", 0.128, 0.253, 0.6247], ["Au", "2c", 0, 0.5, 0.25]], "relaxed_in": "r²SCAN", "starting_structure": "a calculated one from the Alexandria database"}, "ground_state": {"method": "r²SCAN", "program": "our DFT code", "energy_above_hull_meV_per_atom": 34, "magnetic_order": "none"}, "notes_on_the_results": {"notes": ["By Löwdin's projections in our DFT code, Au's d orbitals hold 9.55 electrons, and dxy + dx²−y² − (dxz + dyz)/2 − dz² is −0.03, with z along the axis of Vzz. These counts move charge from anions to cations, so they compare only between sites with like neighbours, and to about 0.03 electron. A positive imbalance makes Vzz more positive, but uneven p orbitals, which aren't counted, often outweigh it.", "The gradient at Pd1 and Pd2 is what is left of large parts that cancel. In our repeats of gradients over 0.3 × 10²¹ V/m² that passed our other checks, our DFT code's and VASP's sizes differed by over a quarter at 3 of 36 sites of Pd.", "The gradient at Au is less sure than the known error says. Those of linear gold(I) were 11 to 38% too small, and those of square-planar gold(III) up to 1.9 mm/s off, most of all where the measured one is near zero.", "At La1, La2, Pd1 and Pd2, a coarser mesh of k-points may change the gradient by up to a quarter, or by 0.04 × 10²¹ V/m² where it is small."]}, "run_times": {"this_property": ["Our DFT code, r²SCAN single point with electric field gradients (14 atoms, 500 k-points): 6.7 min on 4 vCPUs (Intel Xeon).", "Our DFT code, r²SCAN single point with electric field gradients on a coarser k-mesh as a check (14 atoms, 256 k-points): 2.7 min on 4 vCPUs (Intel Xeon).", "Our DFT code, r²SCAN single point (14 atoms, 256 k-points): 20 s on 16 vCPUs (AMD EPYC).", "Together these used 43 vCPU-minutes."]}}